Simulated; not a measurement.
{"formula": "Hf2Zn3", "space_group": "Cmcm", "property": "relaxed structure and formation energy", "method": {"name": "r²SCAN", "program": "dft", "known_error": "On alloys and other crystals with few anions or none in our tests, it missed measured formation enthalpies by 0.05 eV per atom and volumes by 1.5% on average. Its competing phases and elements may have used any of our builds. Put on one zero, their energies agreed within 0.13 meV per atom in nine of ten, but about one magnetic run in fifty ended in another state."}, "notes": ["A learned potential took the relaxation's first steps, and DFT finished it. No distortion of lower symmetry was looked for, except any that an order of spins or orbitals brings, so the crystal may be unstable against one.", "The values with spin–orbit coupling rest on a further run, with no atom moved. All the others leave it out.", "The hull is built from a list of measured and predicted phases of these elements, in the same method. Most of those were relaxed by a learned potential and then loosely by DFT, which in a few left the potential's cell as it was.", "In our tests the cohesive energies of 22 transition metals missed by 0.4 eV per atom on average, and a compound carries its elements' errors in proportion.", "The states at the Fermi level are averaged over about 0.1 eV.", "A label such as Hf1 counts that element's sites, in the structure's order.", "The formation energy is relative to hcp Hf and hcp Zn.", "Our list of phases has no other structure of this formula, so none was compared."], "structure": {"cell": {"a": 3.201, "b": 25.598, "c": 4.194}, "sites": [["Hf", "4c", 0, 0.0732, 0.25], ["Hf", "4c", 0, 0.7845, 0.25], ["Zn", "4c", 0, 0.3804, 0.25], ["Zn", "4c", 0, 0.4762, 0.25], ["Zn", "4c", 0, 0.6722, 0.25]], "relaxed_in": "r²SCAN", "before_relaxation": {"source": "a calculated one from the Alexandria database", "space_group": "Cmcm", "cell": {"a": 3.188, "b": 25.956, "c": 4.253}, "sites": [["Hf", "4c", 0, 0.0729, 0.25], ["Hf", "4c", 0, 0.7833, 0.25], ["Zn", "4c", 0, 0.3802, 0.25], ["Zn", "4c", 0, 0.4762, 0.25], ["Zn", "4c", 0, 0.6721, 0.25]]}}, "values": {"formation_energy_eV_per_atom": -0.25, "energy_above_hull_meV_per_atom": 22, "cohesive_energy_eV_per_atom": 3.68, "band_gap_eV": 0.0, "states_at_fermi_level_per_eV_per_atom": 0.63, "unenhanced_sommerfeld_coefficient_mJ_per_K2_per_mol_of_atoms": 1.49, "density_g_per_cm3": 10.69, "volume_Å3_per_atom": 17.18, "magnetic_order": "none", "formation_energy_with_spin_orbit_eV_per_atom": -0.249, "band_gap_with_spin_orbit_eV": 0.0, "states_at_fermi_level_with_spin_orbit_per_eV_per_atom": 0.63, "dimensions_of_bonding": 3, "is_polar": false, "nearest_neighbours_Å": {"Zn–Zn": 2.42, "Hf–Zn": 2.86}, "neighbours": {"Hf1": "12 Zn at 2.89 to 3.00 Å and 2 Hf at 3.20 Å", "Hf2": "7 Zn (4 at 2.86, 1 at 2.87 and 2 at 2.93 Å) and 6 Hf (4 at 3.17 and 2 at 3.20 Å)", "Zn1": "3 Zn (1 at 2.45 and 2 at 2.49 Å) and 6 Hf (4 at 2.89 and 2 at 2.93 Å)", "Zn2": "3 Zn (2 at 2.42 and 1 at 2.45 Å) and 6 Hf (4 at 2.93 and 2 at 2.95 Å)", "Zn3": "4 Zn (2 at 2.49 and 2 at 3.20 Å, the nearest two 115° apart) and 7 Hf (4 at 2.86, 1 at 2.87 and 2 at 3.00 Å)"}, "lowest_mixture_of_other_formulas": [{"formula": "Hf6Zn7", "space_group": "R-3m", "share_of_atoms": 0.52, "formation_energy_eV_per_atom": -0.256, "structure_is_from": "OQMD"}, {"formula": "HfZn2", "space_group": "Fd-3m", "share_of_atoms": 0.48, "formation_energy_eV_per_atom": -0.288, "structure_is_from": "the Materials Project"}], "energy_above_that_mixture_meV_per_atom": 22}, "notes_on_the_results": {"notes": ["The relaxed crystal is itself among the listed phases, one from Alexandria.", "No lower state came from starting with parallel or opposed spins."]}, "run_times": {"relaxation_and_ground_state": ["The learned potential PET-MAD, first guess at the structure, which DFT may not use (10 atoms): 10 s on 4 vCPUs (Intel Xeon).", "r²SCAN single point, 11 runs: from 10 s (10 atoms, 384 k-points, light settings) to 3.2 min (20 atoms, 192 k-points, spin-polarised, light settings) on 4 vCPUs, summing to 11 min.", "r²SCAN single point (20 atoms, 168 k-points, spin-polarised, light settings): 34 s on 16 vCPUs (Intel Xeon).", "r²SCAN relaxation (10 atoms, 405 k-points, 5 steps): 29 s on 4 vCPUs (AMD EPYC 9R45).", "r²SCAN single point with band energies (10 atoms, 384 k-points, bands at 239 k-points): 46 s on 4 vCPUs (Intel Xeon 6975P-C).", "r²SCAN single point with density of states (10 atoms, 140 k-points, 1,120-point k-mesh for the density of states): 12 s on 16 vCPUs (AMD EPYC).", "r²SCAN+SOC single point with density of states (10 atoms, 140 k-points, 1,120-point k-mesh for the density of states): 4 s on one H100 GPU.", "Together these used 63 vCPU-minutes and 4 s of an H100."]}}